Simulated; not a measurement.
{"formula": "EuMg5Sb4", "space_group": "P-3m1", "property": "band gap", "method": {"name": "HSE06, without phonons or spin–orbit coupling", "program": "our DFT code", "known_error": "In our tests on three rock-salt chalcogenides of divalent europium, HSE06's gap was 1 to 1.5 eV narrower than the measured one, and we have no test on its other compounds."}, "notes": ["The least direct gap is taken within one spin.", "With divalent europium this gap depends on the code: VASP's is usually about 0.3 eV narrower than our DFT code's.", "HSE06 with spin–orbit coupling isn't set up here for magnets.", "Spin–orbit coupling, which is left out, may change this gap.", "The remaining notes are on the crystal's structure and ground state.", "r²SCAN can make the volume of a compound of divalent Eu 5% too small."], "caution": "The crystal's structure or ground state is in some doubt; see the notes after the results.", "values": {"band_gap_eV": 0.57, "gap_type": "indirect", "valence_top_at": "Γ", "conduction_bottom_at": "M", "least_direct_gap_eV": 1.44, "least_direct_gap_at": "M", "band_gap_with_spin_orbit_eV": null}, "structure": {"cell": {"a": 4.619, "c": 14.883}, "sites": [["Eu", "1a", 0, 0, 0], ["Mg", "1b", 0, 0, 0.5], ["Mg", "2d", "1/3", "2/3", 0.1938], ["Mg", "2d", "1/3", "2/3", 0.6742], ["Sb", "2d", "1/3", "2/3", 0.39], ["Sb", "2d", "1/3", "2/3", 0.8695]], "relaxed_in": "r²SCAN+rVV10", "starting_structure": "a calculated one, made by putting other elements into a structure from the Materials Project or the Crystallography Open Database and relaxing it with the learned potential PET-OMat"}, "ground_state": {"method": "r²SCAN+rVV10", "program": "our DFT code", "energy_above_hull_meV_per_atom": 6, "band_gap_eV": 0.0, "band_gap_with_spin_orbit_eV": 0.0, "magnetic_order": "ferromagnetic", "kind_of_order_is_decided_in_this_method": false}, "notes_on_the_results": {"notes": ["Both edges belong to the majority spin.", "The structure was relaxed as a metal's, since r²SCAN+rVV10 leaves it no gap.", "The remaining notes are on the crystal's structure and ground state.", "The magnetic order is undecided, since the lowest states are too close to rank with confidence.", "r²SCAN puts europium's filled 4f states too high, which often closes a gap, and then makes its magnetic order unreliable. In that functional the crystal's electrons nearly fill whole bands, so the real one may well be a semiconductor.", "Spin–orbit coupling takes the ground state's density of states at the Fermi level from 0.08 to 0.32 per eV per atom.", "r²SCAN+rVV10 can choose the wrong magnetic order in a metal."]}, "run_times": {"this_property": ["Our DFT code, HSE06 single point with band energies (10 atoms, 72 k-points, bands at 1 k-point, spin-polarised): 62 s on 16 vCPUs (Intel Xeon).", "Our DFT code, HSE06 single point with band energies (10 atoms, 72 k-points, bands at 1 k-point, spin-polarised): 27 s on 32 vCPUs (Intel Xeon).", "Our DFT code, PBEsol+U single point, 2 runs (10 atoms, 16 k-points, spin-polarised): 6 to 12 s each on 4 vCPUs (Intel Xeon).", "Our DFT code, PBEsol+U search for the lowest filling of the orbitals (10 atoms, 16 k-points, spin-polarised, light settings): 25 s on 4 vCPUs (Intel Xeon).", "Together these used 34 vCPU-minutes."]}}